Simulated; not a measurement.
{"formula": "NbB2", "space_group": "P6/mmm", "property": "thermal expansion", "method": {"name": "the quasi-harmonic approximation to first order (Grüneisen's relation), by finite displacements in r²SCAN", "program": "The DFT code for the forces and stresses, with our own scripts for the phonons and their sums", "known_error": "In our test of r²SCAN on 24 metals, mostly elements, the mean coefficient near 300 K was typically 10% from the measured one, and nine in ten were within 27%, while along an axis r²SCAN and PBEsol differed by up to 7 × 10⁻⁶/K in seven metals, and by 17 in a layered one."}, "notes": ["The phonons are frozen waves at 6 special wavevectors, in supercells of up to 12 atoms, with the crystal pulled and pushed by up to 0.8%.", "The modes and the stiffness are kept as at 0 K, so above 300 K a real crystal's coefficient usually rises further than these do.", "The full quasi-harmonic approximation, which lets the crystal soften as it swells and here, as a simplification, takes each frequency as a straight line in the strain, is no surer than the first order.", "In our test, a finer set of wavevectors typically moved the Grüneisen parameter of a group of modes by under 0.1, but by up to 0.4, and its mean frequency by up to 6%.", "The listed modes are at the volume of 0 K, and their Grüneisen parameters are for pressure from all sides. A single mode's is less sure than a group's, above all at a low frequency.", "In a metal the axes are much less sure than their mean.", "Left out are defects, melting and other changes of phase, and any anharmonicity beyond the modes' shift with strain.", "A mean coefficient is over the directions, and at one temperature unless a range is named. The bulk moduli are Reuss's bound. Those at 0 and 300 K are the static lattice's at those temperatures' volumes, so they have only the softening that comes from swelling. The modes are grouped by frequency, and their Grüneisen parameters are weighted by heat capacity. Those, the thermal pressures and any compliances are at the volume of 0 K with zero-point motion, and the mean coefficient is the thermal pressure over three times the modulus there.", "Wavevectors q are in the reciprocal axes of the conventional cell."], "structure": {"cell": {"a": 3.103, "c": 3.322}, "sites": [["Nb", "1a", 0, 0, 0], ["B", "2d", "1/3", "2/3", 0.5]], "relaxed_in": "r²SCAN", "starting_structure": "a calculated one from the Materials Project"}, "values": {"mean_linear_expansion_at_300_K_1e-6_per_K": 6.4, "expansion_by_axis_at_300_K_1e-6_per_K": {"a": 3.4, "b": 3.4, "c": 12.3}, "thermal_pressure_by_axis_at_300_K_MPa_per_K": {"a": 4.7, "b": 4.7, "c": 6.6}, "compliances_at_0_K_per_TPa": {"S11 + S12": 1.83, "S13": -0.79, "S33": 3.02}, "mean_linear_expansion_by_temperature_1e-6_per_K": {"100 K": 2.4, "200 K": 4.8, "300 K": 6.4, "400 K": 7.3, "500 K": 7.8, "700 K": 8.4, "1000 K": 8.8, "1300 K": 9.0}, "mean_linear_expansion_from_300_to_1000_K_1e-6_per_K": 8.1, "fully_quasi_harmonic_expansion_at_300_K_1e-6_per_K": 6.6, "electrons_part_of_expansion_1e-6_per_K": 0.1, "mean_gruneisen_parameter_at_300_K": 1.84, "mean_frequency_by_third_of_the_modes_cm-1": {"lowest": 190, "middle": 510, "highest": 705}, "gruneisen_parameter_by_third_of_the_modes": {"lowest": 2.3, "middle": 1.4, "highest": 1.4}, "part_of_mean_expansion_by_third_of_the_modes_1e-6_per_K": {"lowest": 3.7, "middle": 1.5, "highest": 1.0}, "thermal_pressure_at_300_K_MPa_per_K": 5.5, "zero_point_swelling_percent_of_volume": 0.8, "volume_at_300_K_Å3_per_atom": 9.33, "density_at_300_K_g_per_cm3": 6.79, "static_bulk_modulus_GPa": 294, "bulk_modulus_at_0_K_GPa": 286, "bulk_modulus_at_300_K_GPa": 283, "heat_capacity_at_constant_pressure_at_300_K_J_per_K_mol_atoms": 16.8, "specific_heat_at_300_K_J_per_g_K": 0.441, "electrons_part_of_heat_capacity_J_per_K_mol_atoms": 0.2, "calculated_wavevectors": [{"at": "q = (1/4, 0, 0)", "percent_of_zone": 12.5, "modes_as_cm-1_and_gruneisen_parameter": [[143, 2.3], [158, 1.4], [213, 1.79], [461, 1.45], [481, 1.87], [518, 1.35], [543, 1.38], [759, 1.6], [771, 1.4]]}, {"at": "q = (1/4, 0, 1/4)", "percent_of_zone": 25.0, "modes_as_cm-1_and_gruneisen_parameter": [[156, 2.5], [173, 1.96], [218, 2.14], [454, 1.4], [491, 1.84], [526, 1.34], [555, 1.3], [750, 1.6], [777, 1.39]]}, {"at": "q = (1/4, 0, 1/2)", "percent_of_zone": 12.5, "modes_as_cm-1_and_gruneisen_parameter": [[140, 4.4], [181, 2.43], [213, 1.65], [455, 1.31], [515, 1.62], [529, 1.38], [556, 1.31], [762, 1.59], [784, 1.38]]}, {"at": "q = (1/4, 1/4, 0)", "percent_of_zone": 12.5, "modes_as_cm-1_and_gruneisen_parameter": [[175, 3.0], [216, 2.31], [218, 1.76], [486, 1.66], [496, 1.44], [542, 0.98], [653, 1.25], [728, 1.35], [781, 1.63]]}, {"at": "q = (1/4, 1/4, 1/4)", "percent_of_zone": 25.0, "modes_as_cm-1_and_gruneisen_parameter": [[190, 2.75], [204, 2.29], [220, 1.81], [517, 1.57], [517, 1.27], [567, 1.05], [634, 1.31], [733, 1.33], [766, 1.66]]}, {"at": "q = (1/4, 1/4, 1/2)", "percent_of_zone": 12.5, "modes_as_cm-1_and_gruneisen_parameter": [[153, 3.9], [209, 1.82], [230, 1.88], [545, 1.48], [546, 1.03], [570, 1.25], [614, 1.37], [739, 1.3], [749, 1.71]]}]}, "measured": ["The measured linear thermal expansion is 8.5 × 10⁻⁶/K, along c, at 300 K, by x-ray diffraction, on a powder (Lonnberg, Journal of the Less-Common Metals, 1988).", "Measured: density 6.98 g/cm³ (hexagonal).", "Measured: density 6.97 g/cm³ (hexagonal).", "Measured: heat capacity 49.41 J/(mol K) (298.16 K, drop calorimetry).", "Measured: heat capacity 15.93 J/(K·mol of atoms).", "Measured: heat capacity 48 J/(mol K), or 16 J/(K·mol of atoms) (hexagonal).", "Measured: linear thermal expansion coefficient 8 10⁻⁶/K (300 to 1300 K).", "Measured: linear thermal expansion coefficient 5.51 10⁻⁶/K (polycrystal, in the basal plane, 298 to 1023 K, high-temperature X-ray diffraction).", "Measured: linear thermal expansion coefficient 9.21 10⁻⁶/K (polycrystal, along c, 298 to 1023 K, high-temperature X-ray diffraction).", "Measured: linear thermal expansion coefficient 8.4 10⁻⁶/K (along c).", "Measured: linear thermal expansion coefficient 8 10⁻⁶/K."], "ground_state": {"method": "r²SCAN", "program": "dft", "energy_above_hull_meV_per_atom": 2, "magnetic_order": "none"}, "notes_on_the_results": {"notes": ["The wavevectors were chosen by the learned potentials PET-OMAD and PET-MAD, which give 5.5 and 8.1 × 10⁻⁶/K for the mean coefficient at 300 K, on structures that the potentials relaxed and DFT didn't. In our tests such a set typically missed a denser one's mean coefficient by 1%, and one time in ten by 4%, and an axis by three times as much.", "No mode at these wavevectors has a negative Grüneisen parameter.", "In DFT the crystal has no imaginary mode at the wavevectors that were calculated for these numbers, near the volume that zero-point motion gives it. The electrons are smeared by 0.25 eV, which can hide an instability that comes from states near the Fermi level. The crystal is stable throughout the zone in the learned potentials PET-OMAD, PET-MAD and PET-OMat, on structures that the potentials relaxed and DFT didn't.", "A separate calculation of its harmonic spectrum, by frozen waves, found no imaginary mode at its own wavevectors."]}, "run_times": {"this_property": ["The learned potential PET-OMAD, relaxation, and quasi-harmonic phonons in supercells (3-atom unit cell): 40 s on 4 vCPUs (AMD EPYC).", "The learned potential PET-MAD, relaxation, and quasi-harmonic phonons in supercells (3-atom unit cell): 59 s on 4 vCPUs (AMD EPYC).", "The learned potential PET-OMat, relaxation, and quasi-harmonic phonons in supercells (3-atom unit cell): 42 s on 4 vCPUs (AMD EPYC).", "r²SCAN single point, 22 runs: from 9 s (3 atoms, 6,137 k-points) to 33 s (12 atoms, 240 k-points) on 4 vCPUs (AMD EPYC), summing to 7.5 min.", "r²SCAN single point, 44 runs (12 atoms): from 7 s (252 k-points) to 14 s (240 k-points) on 16 vCPUs (AMD EPYC), summing to 7.3 min.", "Together these used 2.6 vCPU-hours."]}}